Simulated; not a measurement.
{"formula": "SrCu2Au4", "space_group": "I4/mmm", "property": "electric field gradients and quadrupole couplings", "method": {"name": "r²SCAN", "program": "dft", "known_error": "These runs use's own PAW data, which differ from the ground state's."}, "notes": ["The gradients are for atoms at rest. Vzz is the tensor's principal value of largest size. A coupling is the size of eQVzz/h, for the isotope's tabulated quadrupole moment Q (Stone, IAEA, INDC(NDS)-0833, 2021).", "Spin–orbit coupling is left out, which can move the gradients at and beside Au. In our tests it moved some heavy elements' by next to nothing, and Bi's in Bi₂Se₃ by over half."], "caution": "Some of these results are doubtful; see the notes after them.", "values": {"sites": {"Sr": {"Vzz_1e21_V_per_m2": 0.89, "asymmetry": 0.0, "isotope": "87Sr", "quadrupole_coupling_size_MHz": 6.54, "highest_NQR_line_MHz": 1.09}, "Cu": {"Vzz_1e21_V_per_m2": -0.17, "asymmetry": 0.0, "isotope": "63Cu", "quadrupole_coupling_size_MHz": 0.9, "highest_NQR_line_MHz": 0.45}, "Au": {"Vzz_1e21_V_per_m2": 18.8, "asymmetry": 0.54, "Vzz_axis": "at right angles to c (towards a neighbouring Sr)", "isotope": "197Au", "quadrupole_coupling_size_MHz": 249, "highest_NQR_line_MHz": 130}}}, "structure": {"cell": {"a": 7.031, "c": 5.223}, "sites": [["Sr", "2a", 0, 0, 0], ["Cu", "4d", 0, 0.5, 0.25], ["Au", "8h", 0.3013, 0.3013, 0]], "relaxed_in": "r²SCAN", "starting_structure": "a calculated one from the Alexandria database"}, "ground_state": {"method": "r²SCAN", "program": "dft", "energy_above_hull_meV_per_atom": 75, "magnetic_order": "none"}, "notes_on_the_results": {"notes": ["By Löwdin's projections in the DFT code, Au's d orbitals hold 9.74 electrons, and dxy + dx²−y² − (dxz + dyz)/2 − dz² is +0.01, with z along the axis of Vzz. These counts move charge from anions to cations, so they compare only between sites with like neighbours, and to about 0.03 electron. A positive imbalance makes Vzz more positive, but uneven p orbitals, which aren't counted, often outweigh it.", "The gradient at Au is less sure than the known error says. Those of linear gold(I) were 11 to 38% too small, and those of square-planar gold(III) up to 1.9 mm/s off, most of all where the measured one is near zero.", "At Sr and Cu, a coarser mesh of k-points may change the gradient by up to a quarter, or by 0.04 × 10²¹ V/m² where it is small."]}, "run_times": {"this_property": ["r²SCAN single point with electric field gradients (7 atoms, 16×16×16 k-mesh): 2.3 min on 4 vCPUs (Intel Xeon).", "r²SCAN single point with electric field gradients on a coarser k-mesh as a check (7 atoms, 1,536 k-points): 40 s on 4 vCPUs (Intel Xeon).", "r²SCAN single point (7 atoms, 720 k-points): 48 s on 4 vCPUs (Intel Xeon).", "Together these used 15 vCPU-minutes."]}}